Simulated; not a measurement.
{"material": "I4/m Nb₅Se₄(100) on Fd-3m ScNi₂(110)", "family": "joints between two conductors", "design": {"substrate": "ScNi2", "film": "Nb5Se4", "fit": 1}, "method": "One abrupt interface between two stoichiometric slabs in vacuum, at 0 K, with the film strained to the substrate. Each crystal was relaxed beforehand in r²SCAN+rVV10 in VASP. The learned potential PET-MAD ranked its faces and endings, and with D3 chose the arrangement, and but for a ferromagnet set the film's thinning and inner displacements and each slab's far face, which DFT holds as they are. r²SCAN+rVV10 in our DFT code (PAW, 480 eV, dipole correction) relaxed up to 6 Å on each side of the interface, and the same atoms of each slab alone, for up to three pairs of endings. The values are those of the pair with the highest work of separation less what its two cuts cost in the potential.", "check_against_measurements": {"summary": "The works were compared with published values for 30 pairs. The 6 pairs of solid elements, whose values rest on estimated surface energies, were 0.27 J/m² off (root mean square), but the 24 of a metal on a carbide, nitride or boride, mostly measured as liquid drops and then raised by 28% (the median by which the solid metals' calculated surface energies exceed their liquids' measured surface tensions), were 1.3 J/m² too high on average, and their differences hardly beat predicting none (1.15 against 1.26 J/m²). The work functions of 41 faces, nearly all of elements, were 0.31 eV off, and 0.11 eV too low on average. Works between other compounds, and the distance, are unchecked. About a fifth of the library was added after this comparison: most of its magnets, ordered alloys and semimetals, every crystal of over 24 atoms, and those with Pr, Nd or a noble gas.", "properties": {"work of separation": {"bar": "missed, with an error in a change of 1.18 J/m², against a bar of 0.45 and 1.44 for predicting no change", "least_change_taken_as_resolved": "1.45 J/m²"}, "contact potential": {"bar": "missed, with an error in a change of 0.41 eV, against a bar of 0.30 and 0.82 for predicting no change", "least_change_taken_as_resolved": "0.45 eV"}}}, "known_limit": "Where a line on other endings gives only their values, their warnings weren't printed. Such an ending may have a field, charge in its bands, next to no gap or rearranged atoms, as about half of those in a test of junctions did.", "warnings": ["Nothing tests whether the two crystals would react, or whether this interface could be grown. Other faces, endings or oxygen contents can give very different values."], "substrate": {"formula": "ScNi2", "space_group": "Fd-3m", "lattice_lengths_A": [6.838, 6.838, 6.838], "face": "(110)", "cells_in_the_ending": 1, "outer_planes_before_relaxing": "Ni, Sc₂Ni₂ at 1.2 Å, Ni₂ at 2.4 Å", "bare_work_function_eV": 4.08}, "film": {"formula": "Nb5Se4", "space_group": "I4/m", "lattice_lengths_A": [9.904, 9.904, 3.444], "face": "(100)", "cells_in_the_ending": 1, "outer_planes_before_relaxing": "Se, Nb at 0.9 Å, Nb at 1.5 Å, Se at 2.2 Å", "bare_work_function_eV": 4.1}, "fit": "2 cells of Nb₅Se₄(100) on 2 of ScNi₂(110), with [001] along [001], in 66.1 Å² and 114 atoms; the film is strained by −0.7% and −2.4% in the plane and +1.7% along its normal", "values": {"work_of_separation_J_per_m2": 1.56, "shortest_distance_across_A": 2.4, "contact_potential_eV": 0.03}, "standard_errors": {}, "definitions": {"work_of_separation_J_per_m2": "The energy to part the interface into two relaxed slabs, with the film still strained.", "shortest_distance_across_A": "The shortest distance between an atom of the substrate and one of the film.", "contact_potential_eV": "The film's work function less the substrate's, on the bare faces that join."}, "search": ["the learned potential PET-MAD, with D3's dispersion, relaxed 32 placings of 3 pairs of endings, and has a work of separation of 1.87 J/m² for this one", "ScNi₂ ends, before relaxing and in one cell of its face, in Ni, Sc₂Ni₂ at 1.2 Å, Ni₂ at 2.4 Å", "Nb₅Se₄ ends, before relaxing and in one cell of its face, in Se, Nb at 0.9 Å, Nb at 1.5 Å, Se at 2.2 Å"], "other_endings": ["in the same DFT with ScNi₂ ending in Sc₂Ni₂, Ni₂ at 1.2 Å, Sc₂Ni₂ at 2.4 Å, which ranks 0.29 J/m² behind: contact potential +0.40 eV and work of separation 1.29 J/m²"], "bonding": "shortest distance across 2.40 Å (Se–Ni, the film's atom first); contacts within 1.17 times their covalent radii and 0.7 Å of both atoms' shortest: Se–Ni 12.1 per nm² at 2.40–2.85 Å, Nb–Ni 6.0 per nm² at 2.43–2.85 Å, Se–Sc 6.0 per nm² at 2.56–2.98 Å, Nb–Sc 3.0 per nm² at 3.09–3.33 Å", "structure": {"cell_A": [[0.0, 6.838, 0.0], [-9.67, 0.0, 0.0], [0.0, 0.0, 43.2]], "symbols": "Ni Sc Sc Ni Ni Ni Ni Sc Sc Ni Ni Ni Ni Sc Sc Ni Ni Ni Ni Sc Sc Ni Ni Ni Ni Sc Sc Ni Ni Ni Ni Sc Sc Ni Ni Ni Ni Sc Sc Ni Ni Ni Ni Sc Sc Ni Ni Ni Ni Sc Sc Ni Ni Ni Ni Sc Sc Ni Ni Ni Se Nb Nb Se Nb Se Nb Nb Se Se Nb Nb Se Nb Se Nb Nb Se Se Nb Nb Se Nb Se Nb Nb Se Se Nb Nb Se Nb Se Nb Nb Se Se Nb Nb Se Nb Se Nb Nb Se Se Nb Nb Se Nb Se Nb Nb Se", "substrate_atoms": 60, "positions_from_the_learned_potential_A": [[-2.41, 6.14, 7.5], [-2.41, 1.78, 8.44], [-4.83, 6.69, 8.4], [-3.63, 4.27, 8.65], [-1.2, 4.28, 8.65], [-4.83, 2.45, 9.54], [-2.42, 5.99, 9.75], [-4.83, 5.12, 10.92], [-2.41, 3.41, 10.89], [-1.21, 0.86, 10.87], [-3.63, 0.86, 10.87], [-2.42, 6.01, 12.12], [-4.83, 2.57, 12.05], [-2.42, 1.71, 13.28], [-4.84, 0.0, 13.28], [-3.63, 4.27, 13.28], [-1.21, 4.27, 13.28], [-4.83, 2.58, 14.5], [-2.43, 5.97, 14.48], [-4.82, 5.17, 15.71], [-2.45, 3.39, 15.73], [-1.23, 0.85, 15.64], [-3.63, 0.85, 15.68], [-2.46, 6.01, 16.87], [-4.81, 2.43, 16.99], [-2.57, 1.81, 18.26], [-4.79, 6.55, 18.43], [-3.65, 4.25, 18.04], [-1.26, 4.27, 17.99], [-2.41, 6.04, 19.23], [-7.25, 6.14, 7.5], [-7.25, 1.78, 8.44], [-9.67, 6.69, 8.4], [-8.46, 4.27, 8.65], [-6.04, 4.28, 8.65], [-9.67, 2.45, 9.54], [-7.25, 5.99, 9.75], [-9.67, 5.12, 10.92], [-7.25, 3.41, 10.89], [-6.04, 0.86, 10.87], [-8.46, 0.86, 10.87], [-7.25, 6.01, 12.12], [-9.67, 2.57, 12.05], [-7.25, 1.71, 13.28], [0.0, 0.0, 13.28], [-8.46, 4.27, 13.28], [-6.04, 4.27, 13.28], [-0.0, 2.56, 14.47], [-7.25, 5.97, 14.49], [-0.02, 5.06, 15.58], [-7.23, 3.43, 15.68], [-6.03, 0.85, 15.68], [-8.43, 0.87, 15.65], [-7.2, 6.01, 16.87], [-0.01, 2.53, 16.89], [-7.15, 1.78, 18.1], [-0.01, 0.04, 17.8], [-8.41, 4.27, 17.94], [-6.02, 4.18, 18.0], [-7.12, 5.93, 19.19], [-8.53, 2.15, 35.7], [-0.46, 0.44, 34.33], [-7.65, 0.44, 33.81], [-2.21, 5.57, 33.09], [-9.29, 5.57, 32.29], [-6.57, 2.15, 31.99], [-1.53, 0.44, 31.13], [-7.97, 0.44, 30.48], [-3.93, 0.44, 30.24], [-0.14, 5.57, 29.57], [-5.72, 5.57, 29.4], [-2.57, 5.57, 28.69], [-7.24, 0.43, 28.0], [-4.48, 0.44, 27.42], [-1.71, 0.44, 26.85], [-6.38, 5.57, 26.16], [-3.2, 5.57, 25.43], [-8.82, 2.15, 25.25], [-5.02, 0.43, 24.63], [-0.95, 0.4, 24.34], [-7.43, 0.41, 23.74], [-2.46, 5.56, 22.8], [-9.31, 5.53, 22.47], [-6.39, 2.16, 21.96], [-1.46, 0.58, 21.11], [-8.14, 0.61, 20.75], [-0.11, 5.45, 19.87], [-8.53, 5.57, 35.7], [-0.46, 3.86, 34.33], [-7.65, 3.86, 33.81], [-2.21, 2.15, 33.09], [-9.29, 2.15, 32.29], [-6.57, 5.57, 31.99], [-1.53, 3.86, 31.13], [-7.97, 3.86, 30.48], [-3.93, 3.86, 30.24], [-0.14, 2.15, 29.57], [-5.72, 2.15, 29.4], [-2.57, 2.15, 28.69], [-7.24, 3.85, 28.0], [-4.48, 3.86, 27.42], [-1.71, 3.86, 26.85], [-6.38, 2.15, 26.16], [-3.24, 2.15, 25.46], [-8.82, 5.57, 25.27], [-5.01, 3.87, 24.63], [-0.95, 3.89, 24.33], [-7.42, 3.88, 23.75], [-2.47, 2.15, 22.93], [-9.33, 2.2, 22.52], [-6.49, 5.57, 21.75], [-1.53, 3.7, 21.06], [-7.98, 3.7, 20.57], [-0.09, 2.23, 19.35]], "relaxed_positions_A": [[-2.41, 6.14, 7.5], [-2.41, 1.78, 8.44], [-4.83, 6.69, 8.4], [-3.63, 4.27, 8.65], [-1.2, 4.28, 8.65], [-4.83, 2.45, 9.54], [-2.42, 5.99, 9.75], [-4.83, 5.12, 10.92], [-2.41, 3.41, 10.89], [-1.21, 0.86, 10.87], [-3.63, 0.86, 10.87], [-2.42, 6.01, 12.12], [-4.83, 2.57, 12.05], [-2.42, 1.71, 13.28], [-4.84, 0.0, 13.28], [-3.63, 4.27, 13.28], [-1.21, 4.27, 13.28], [-4.84, 2.56, 14.49], [-2.43, 5.98, 14.48], [-4.83, 5.18, 15.72], [-2.44, 3.39, 15.72], [-1.24, 0.86, 15.64], [-3.63, 0.84, 15.71], [-2.44, 6.0, 16.88], [-4.83, 2.47, 16.96], [-2.61, 1.78, 18.23], [-4.83, 6.54, 18.51], [-3.65, 4.28, 17.99], [-1.26, 4.27, 18.0], [-2.43, 6.11, 19.26], [-7.25, 6.14, 7.5], [-7.25, 1.78, 8.44], [-9.67, 6.69, 8.4], [-8.46, 4.27, 8.65], [-6.04, 4.28, 8.65], [-9.67, 2.45, 9.54], [-7.25, 5.99, 9.75], [-9.67, 5.12, 10.92], [-7.25, 3.41, 10.89], [-6.04, 0.86, 10.87], [-8.46, 0.86, 10.87], [-7.25, 6.01, 12.12], [-9.67, 2.57, 12.05], [-7.25, 1.71, 13.28], [0.0, 0.0, 13.28], [-8.46, 4.27, 13.28], [-6.04, 4.27, 13.28], [-0.0, 2.55, 14.48], [-7.25, 5.98, 14.48], [-0.03, 5.05, 15.57], [-7.24, 3.43, 15.68], [-6.03, 0.84, 15.7], [-8.44, 0.85, 15.65], [-7.24, 5.98, 16.88], [-0.0, 2.55, 16.89], [-7.15, 1.78, 18.08], [-0.0, 0.02, 17.79], [-8.4, 4.25, 18.01], [-6.01, 4.21, 18.0], [-7.17, 5.97, 19.21], [-8.48, 2.16, 35.88], [-0.41, 0.45, 34.5], [-7.6, 0.45, 33.98], [-2.15, 5.58, 33.26], [-9.24, 5.58, 32.46], [-6.51, 2.16, 32.16], [-1.48, 0.45, 31.3], [-7.92, 0.45, 30.66], [-3.88, 0.45, 30.41], [-0.08, 5.58, 29.75], [-5.67, 5.58, 29.57], [-2.52, 5.58, 28.86], [-7.19, 0.44, 28.17], [-4.43, 0.45, 27.59], [-1.65, 0.46, 27.02], [-6.33, 5.58, 26.33], [-3.16, 5.58, 25.6], [-8.73, 2.16, 25.39], [-5.0, 0.44, 24.76], [-0.89, 0.41, 24.52], [-7.4, 0.41, 23.83], [-2.41, 5.57, 22.97], [-9.3, 5.59, 22.57], [-6.42, 2.18, 22.03], [-1.48, 0.63, 21.25], [-8.17, 0.69, 20.78], [-0.22, 5.51, 19.96], [-8.48, 5.58, 35.88], [-0.41, 3.87, 34.5], [-7.6, 3.87, 33.98], [-2.15, 2.16, 33.26], [-9.24, 2.16, 32.46], [-6.51, 5.58, 32.16], [-1.48, 3.87, 31.3], [-7.92, 3.87, 30.66], [-3.88, 3.87, 30.41], [-0.08, 2.16, 29.75], [-5.67, 2.16, 29.57], [-2.52, 2.16, 28.86], [-7.19, 3.86, 28.17], [-4.43, 3.87, 27.59], [-1.65, 3.87, 27.02], [-6.33, 2.16, 26.33], [-3.21, 2.17, 25.63], [-8.73, 5.58, 25.41], [-5.0, 3.89, 24.76], [-0.89, 3.91, 24.51], [-7.4, 3.92, 23.85], [-2.45, 2.15, 23.12], [-9.3, 2.18, 22.67], [-6.57, 5.6, 21.78], [-1.44, 3.68, 21.28], [-8.06, 3.69, 20.66], [-0.14, 2.24, 19.33]], "largest_force_eV_per_A": 0.075}, "run_times": ["structure search with the learned potential PET-MAD and D3 (114 atoms): 269 s on 16 vCPUs (AMD EPYC).", "r²SCAN+rVV10 relaxation of a slab in our DFT code, 5 runs (54 to 114 atoms): 44 to 441 s each on 16 vCPUs (AMD EPYC).", "r²SCAN+rVV10 single point of a slab in our DFT code, 5 runs (54 to 114 atoms): 48 to 397 s each on 16 vCPUs (AMD EPYC)."]}